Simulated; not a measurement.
{"formula": "Ba4AgI2Br", "space_group": "P2/m", "property": "orbital make-up of the electronic states", "method": {"name": "r²SCAN+rVV10, with Löwdin's projections of the states", "program": "our DFT code", "known_error": "In our tests on 61 crystals, our DFT code and VASP agreed within 0.05 eV on a centre and 1 point on a share nine times in ten, but another choice of orbitals often changes a share by 10 to 60% of itself, and typically moves a centre by 0.1 eV, or by 0.3 for an early metal's d and 0.7 for a metal's p."}, "notes": ["Our DFT code projects the states on free atoms' orbitals, made orthogonal by Löwdin's method, and our own script averages over energy, so counts and shares are approximate.", "A shell's centre is the mean energy of the middle 80% of its filled states, over all its element's atoms, and its marks are the means around their 10% and 90% points. Its count includes its share of the bonds, so a formally empty shell has one too.", "Energies are from the Fermi level, and states are counted down to −12 eV, or −17 for Ba 5p, I 5p and Br 4p. A shell may have gaps between its marks, so its centre is a mean and needn't be a level. Weight in a distant band can pull a mark far out, and the centre too.", "Densities of states are of both spins, and are converged to about 5%, except beside narrow peaks and in dips. Those at the Fermi level are averaged over about 0.1 eV, so beside a steep edge they take in its tail.", "The rest of the states lies in shells that aren't named, such as most elements' outer s, or in no orbital, as between the atoms. Most metals' empty p shells aren't projected on, so their neighbours' counts and shares take in part of that weight.", "The empty d shell of Ba is projected on for the shares, and not for the counts.", "The d shell of Ba is wide enough to take in part of the neighbours' states, so its weight at the Fermi level can be too high.", "These states are calculated without spin–orbit coupling, which would split Ba 5p, Br 4p and I 5p.", "The remaining notes are on the crystal's structure and ground state.", "Without a U, r²SCAN+rVV10 can turn an insulating oxide or halide with moments into a metal.", "r²SCAN+rVV10 can give a metal moments that are too large, or that the real one lacks, and can choose the wrong order."], "values": {"filled_shells": {"Ag 4d": {"electrons_per_atom": 9.9, "centre_eV": -4.97, "lower_mark_eV": -5.1, "upper_mark_eV": -4.9}, "Ba 5p": {"electrons_per_atom": 6.0, "centre_eV": -14.88, "lower_mark_eV": -15.3, "upper_mark_eV": -14.5}, "I 5p": {"electrons_per_atom": 5.7, "centre_eV": -5.39, "lower_mark_eV": -5.9, "upper_mark_eV": -5.0}, "Br 4p": {"electrons_per_atom": 5.7, "centre_eV": -6.14, "lower_mark_eV": -6.3, "upper_mark_eV": -5.7}}, "states_at_the_fermi_level_per_eV_per_atom": 0.51, "mean_states_per_eV_per_atom_in_ranges_from_the_fermi_level": {"−1.5 to 0 eV": 0.33, "−0.3 to 0 eV": 0.53, "0 to 0.3 eV": 0.61, "0 to 1.5 eV": 0.81}, "shares_at_the_fermi_level_percent": {"Ba 5d": 80, "I 5p": 2, "Ag 4d": 1, "Br 4p": 1, "the rest": 16}, "states_at_the_fermi_level_per_eV_per_atom_of_its_element": {"Ag 4d": 0.04, "Ba 5d": 0.81, "I 5p": 0.05, "Br 4p": 0.031}}, "structure": {"cell": {"a": 8.341, "b": 4.68, "c": 8.741, "beta": 107.87}, "sites": [["Ag", "1a", 0, 0, 0], ["Ba", "2m", 0.2528, 0, 0.7706], ["Ba", "2n", 0.2333, 0.5, 0.223], ["I", "1f", 0, 0.5, 0.5], ["I", "1g", 0.5, 0, 0.5], ["Br", "1e", 0.5, 0.5, 0]], "relaxed_in": "r²SCAN+rVV10", "starting_structure": "a calculated one from the Alexandria database"}, "ground_state": {"method": "r²SCAN+rVV10", "program": "our DFT code", "energy_above_hull_meV_per_atom": 35, "magnetic_order": "antiferromagnetic"}, "notes_on_the_results": {"notes": ["Within 1.5 eV of the Fermi level the density of states, per eV and atom and averaged over about 0.1 eV, is highest (0.97) at −0.45 eV. Unaveraged, it is under 0.002, as in a gap or a very light band, from about −2.07 to −0.92 eV."]}, "run_times": {"this_property": ["Our DFT code, r²SCAN+rVV10 single point with density of states, 2 runs (16 atoms, 100 k-points, 504-point k-mesh for the density of states, spin-polarised): 3.7 to 4.7 min each on 16 vCPUs (Intel Xeon).", "Of these, the runs added for the analysis of the shells (methods run: r²SCAN+rVV10) used 59 vCPU-minutes.", "Of these, the runs added for the analysis of the Fermi level (methods run: r²SCAN+rVV10) used 74 vCPU-minutes.", "A calculation may also rest on runs that weren't added for it."]}}